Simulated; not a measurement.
{"formula": "YB2", "space_group": "P6/mmm", "property": "orbital make-up of the electronic states", "method": {"name": "r²SCAN, with Löwdin's projections of the states", "program": "our DFT code", "known_error": "In our tests on 61 crystals, our DFT code and VASP agreed within 0.05 eV on a centre and 1 point on a share nine times in ten, but another choice of orbitals often changes a share by 10 to 60% of itself, and typically moves a centre by 0.1 eV, or by 0.3 for an early metal's d and 0.7 for a metal's p."}, "notes": ["Our DFT code projects the states on free atoms' orbitals, made orthogonal by Löwdin's method, and our own script averages over energy, so counts and shares are approximate.", "A shell's centre is the mean energy of the middle 80% of its filled states, over all its element's atoms, and its marks are the means around their 10% and 90% points. Its count includes its share of the bonds, so a formally empty shell has one too.", "Energies are from the Fermi level, and states are counted down to −17 eV. A shell may have gaps between its marks, so its centre is a mean and needn't be a level. Weight in a distant band can pull a mark far out, and the centre too.", "Densities of states are of both spins, and are converged to about 5%, except beside narrow peaks and in dips. Those at the Fermi level are averaged over about 0.1 eV, so beside a steep edge they take in its tail.", "The rest of the states lies in shells that aren't named, such as most elements' outer s, or in no orbital, as between the atoms. Most metals' empty p shells aren't projected on, so their neighbours' counts and shares take in part of that weight.", "The d shell of Y is wide enough to take in part of the neighbours' states, so its weight in the filled states and at the Fermi level can be too high."], "values": {"filled_shells": {"Y 4d": {"electrons_per_atom": 2.0, "centre_eV": -2.82, "lower_mark_eV": -8.3, "upper_mark_eV": -0.4}, "B 2p": {"electrons_per_atom": 2.4, "centre_eV": -2.96, "lower_mark_eV": -7.2, "upper_mark_eV": -0.9}}, "states_at_the_fermi_level_per_eV_per_atom": 0.28, "mean_states_per_eV_per_atom_in_ranges_from_the_fermi_level": {"−1.5 to 0 eV": 0.39, "−0.3 to 0 eV": 0.3, "0 to 0.3 eV": 0.28, "0 to 1.5 eV": 0.2}, "shares_at_the_fermi_level_percent": {"Y 4d": 63, "B 2p": 33, "the rest": 3}, "states_at_the_fermi_level_per_eV_per_atom_of_its_element": {"Y 4d": 0.54, "B 2p": 0.14}}, "structure": {"cell": {"a": 3.299, "c": 3.866}, "sites": [["Y", "1a", 0, 0, 0], ["B", "2d", "1/3", "2/3", 0.5]], "relaxed_in": "r²SCAN", "starting_structure": "a measured one from the Crystallography Open Database"}, "ground_state": {"method": "r²SCAN", "program": "our DFT code", "energy_above_hull_meV_per_atom": 0, "magnetic_order": "none"}, "notes_on_the_results": {"notes": ["Within 1.5 eV of the Fermi level the density of states, per eV and atom and averaged over about 0.1 eV, is highest (0.57) at −0.80 eV. Within 1.5 eV of the Fermi level it is lowest (0.078) at the upper end of that range."]}, "run_times": {"this_property": ["Our DFT code, r²SCAN single point with density of states (3 atoms, 1,296 k-points, 8,993-point k-mesh for the density of states): 7 s on 4 vCPUs (AMD EPYC)."]}}